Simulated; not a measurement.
{"material": "amorphous B₀.₇Ga₀.₃O₁.₂₉N₀.₁₄ on GaAs", "family": "amorphous insulators on silicon, germanium and other cubic channels", "design": {"channel": "GaAs", "host": "B", "guest": "Ga", "share": 0.3, "nitrogen": 0.1}, "what": "one cell of amorphous B₀.₇Ga₀.₃O₁.₂₉N₀.₁₄", "formula": "Ga16B38N8O69", "method": "Quenched from the melt with the learned potential PET-MAD, which also gave the vibrations, and relaxed with its cell in r²SCAN (our DFT code). The gap with vibrations is from one snapshot, so its difference from the gap at rest is noisy. A gap is at Γ. It passes over one filled level for every 20 anions, and up to as many empty ones that are spread over fewer than ten atoms. The optical permittivity is from r²SCAN in VASP.", "check_against_measurements": {"summary": "This method failed its check, against internal photoemission from one group on 12 channels and photoemission from seven groups on silicon. Between channels, a change in the insulator's conduction edge over the channel's valence edge was 0.68 eV off (root mean square), where 0.5 was allowed and predicting no change gives 0.70. A change of insulator was 0.69 eV off for electrons, against 0.64, and 0.87 for holes, against 0.92. Without silica, both were about twice as far off as predicting no change. Against internal photoemission, the conduction edges of insulators other than silica lay 0.5 eV too low on silicon, on average, and 0.5 eV too high on germanium. Barriers for holes were 0.7 eV too high on average, and Al₂O₃'s and HfO₂'s on silicon 0.9 to 2.3 eV too high. Nine of the alloy channels weren't compared, SiGe among them. The channel's gap, which the barrier for electrons subtracts, is unchecked, as are the density, the permittivity and the bonds.", "properties": {}}, "caveats": ["By our own rule, a cell is partly crystallised if its cations' strongest Bragg peak is over half a perfect crystal's. Glassy ones have 0.15 to 0.4 of it, and some lie between.", "The hybrid's gaps of these glasses can miss those of real films by about 2 eV either way. Silica's is 9.9 eV against a measured 8.9 (Afanas'ev and Stesmans, 2000)."], "quench_ps": 14.4, "partly_crystallised": false, "density_g_cm3": 2.49, "optical_permittivity_zz": 2.352, "gap_ev": {"r2scan": 4.342, "hse06": 5.381, "dielectric_dependent_pbe0": 7.788, "dielectric_dependent_pbe0_with_vibrations": 7.374}, "cations": {"B": {"anions_around": 3.026, "median_bond_angstrom": 1.372}, "Ga": {"anions_around": 4.0, "median_bond_angstrom": 1.857}}, "largest_force_left_ev_angstrom": 0.055, "structure_from_learned_potential": {"lattice_angstrom": [[12.22, 0.0, 0.0], [0.0, 12.22, 0.0], [0.0, 0.0, 12.22]], "sites_fractional": [["O", 0.4385, 0.9475, 0.0946], ["O", 0.4374, 0.8608, 0.4068], ["O", 0.739, 0.4862, 0.1814], ["B", 0.1328, 0.6583, 0.7545], ["B", 0.3029, 0.4188, 0.904], ["Ga", 0.2783, 0.5329, 0.0895], ["O", 0.3898, 0.8847, 0.8188], ["O", 0.7444, 0.1611, 0.2282], ["B", 0.4792, 0.8228, 0.8014], ["O", 0.6041, 0.9529, 0.4385], ["B", 0.7897, 0.6109, 0.8891], ["O", 0.4617, 0.0968, 0.5692], ["O", 0.0967, 0.8208, 0.594], ["B", 0.1121, 0.0755, 0.7402], ["Ga", 0.0995, 0.3801, 0.1089], ["O", 0.7836, 0.5302, 0.3776], ["B", 0.1745, 0.0093, 0.4092], ["Ga", 0.2846, 0.1597, 0.2736], ["O", 0.2206, 0.6226, 0.7013], ["B", 0.4073, 0.6706, 0.1862], ["B", 0.8912, 0.1067, 0.097], ["B", 0.1527, 0.9622, 0.9007], ["O", 0.5166, 0.2096, 0.8953], ["Ga", 0.1301, 0.4583, 0.4971], ["O", 0.7795, 0.8641, 0.4532], ["O", 0.5906, 0.3493, 0.6746], ["B", 0.8693, 0.7658, 0.9703], ["O", 0.4716, 0.7388, 0.7259], ["O", 0.5792, 0.0317, 0.8727], ["O", 0.1131, 0.5353, 0.1127], ["O", 0.0659, 0.274, 0.0066], ["O", 0.7894, 0.0398, 0.0899], ["O", 0.8781, 0.553, 0.6165], ["O", 0.4799, 0.3884, 0.8308], ["O", 0.3728, 0.2398, 0.6757], ["Ga", 0.3467, 0.7308, 0.4237], ["O", 0.2839, 0.4839, 0.517], ["B", 0.7626, 0.5064, 0.2791], ["Ga", 0.3352, 0.5601, 0.6402], ["B", 0.0387, 0.622, 0.1331], ["O", 0.9283, 0.3727, 0.0873], ["O", 0.9274, 0.2218, 0.3647], ["B", 0.4105, 0.8632, 0.1569], ["B", 0.4937, 0.1015, 0.8862], ["N", 0.0705, 0.7328, 0.161], ["O", 0.9683, 0.0801, 0.1674], ["O", 0.4543, 0.4517, 0.3399], ["N", 0.3593, 0.3259, 0.9647], ["O", 0.7626, 0.0435, 0.3795], ["B", 0.4189, 0.1984, 0.5846], ["O", 0.0265, 0.6183, 0.7274], ["Ga", 0.2399, 0.2798, 0.7255], ["O", 0.1391, 0.4509, 0.348], ["N", 0.3521, 0.2021, 0.1405], ["B", 0.7089, 0.1323, 0.3334], ["B", 0.7828, 0.9336, 0.0357], ["O", 0.6968, 0.9165, 0.9721], ["O", 0.2923, 0.6676, 0.1576], ["B", 0.4431, 0.5403, 0.2803], ["O", 0.6231, 0.1827, 0.3773], ["O", 0.1421, 0.0597, 0.8474], ["B", 0.0838, 0.2428, 0.6094], ["O", 0.6974, 0.5084, 0.6732], ["O", 0.5745, 0.8359, 0.8557], ["B", 0.8682, 0.8249, 0.3905], ["O", 0.3278, 0.8756, 0.2419], ["O", 0.0645, 0.8954, 0.9167], ["O", 0.2717, 0.9526, 0.4174], ["B", 0.9902, 0.5884, 0.63], ["B", 0.9591, 0.2769, 0.032], ["O", 0.458, 0.487, 0.6651], ["O", 0.3877, 0.0656, 0.8961], ["B", 0.6128, 0.9303, 0.9018], ["Ga", 0.9451, 0.816, 0.1693], ["O", 0.5441, 0.817, 0.564], ["O", 0.939, 0.7526, 0.4338], ["O", 0.5986, 0.0934, 0.1125], ["Ga", 0.0304, 0.1522, 0.2831], ["Ga", 0.0814, 0.7377, 0.4723], ["O", 0.1406, 0.3419, 0.5955], ["B", 0.0923, 0.931, 0.586], ["B", 0.4734, 0.7472, 0.6165], ["B", 0.7189, 0.9528, 0.4256], ["N", 0.2031, 0.7205, 0.3859], ["O", 0.9281, 0.6047, 0.1265], ["O", 0.1012, 0.2947, 0.2385], ["O", 0.4297, 0.261, 0.4872], ["Ga", 0.4534, 0.086, 0.1527], ["O", 0.0955, 0.9864, 0.4865], ["O", 0.4244, 0.6502, 0.3136], ["O", 0.8013, 0.6309, 0.7789], ["B", 0.3281, 0.2956, 0.0754], ["B", 0.3573, 0.9481, 0.34], ["O", 0.1376, 0.7343, 0.836], ["B", 0.4539, 0.3019, 0.8983], ["B", 0.9618, 0.2694, 0.4569], ["O", 0.9649, 0.3842, 0.4683], ["N", 0.127, 0.183, 0.6979], ["O", 0.8865, 0.1907, 0.0246], ["Ga", 0.4996, 0.1176, 0.4248], ["O", 0.052, 0.585, 0.5357], ["Ga", 0.8446, 0.4954, 0.068], ["O", 0.7933, 0.5085, 0.9308], ["O", 0.7394, 0.3631, 0.5503], ["N", 0.4105, 0.0573, 0.31], ["O", 0.8683, 0.8588, 0.2844], ["O", 0.4594, 0.7628, 0.1463], ["O", 0.2519, 0.4002, 0.8062], ["O", 0.4423, 0.5539, 0.1661], ["O", 0.0775, 0.9869, 0.6821], ["B", 0.1675, 0.3511, 0.3128], ["B", 0.6994, 0.1031, 0.1448], ["B", 0.6755, 0.4035, 0.6304], ["O", 0.2582, 0.3816, 0.123], ["B", 0.0559, 0.7878, 0.8903], ["N", 0.1592, 0.0874, 0.324], ["O", 0.2611, 0.3006, 0.3519], ["O", 0.4012, 0.6824, 0.5575], ["O", 0.2523, 0.9328, 0.94], ["O", 0.9626, 0.7323, 0.9178], ["N", 0.8682, 0.8577, 0.0458], ["O", 0.0016, 0.2092, 0.5427], ["O", 0.7799, 0.7006, 0.9567], ["B", 0.3473, 0.962, 0.888], ["B", 0.5292, 0.8756, 0.4708], ["O", 0.2944, 0.5218, 0.9453], ["Ga", 0.8395, 0.4542, 0.4957], ["B", 0.7895, 0.5634, 0.6945], ["Ga", 0.1966, 0.754, 0.2402], ["B", 0.506, 0.4072, 0.7244], ["Ga", 0.3644, 0.3836, 0.4363]]}, "structure_after_r2scan": {"lattice_angstrom": [[12.484, 0.157, 0.06], [0.157, 11.827, -0.002], [0.06, -0.002, 12.387]], "sites_fractional": [["O", 0.4462, 0.937, 0.1035], ["O", 0.4278, 0.8516, 0.4033], ["O", 0.7456, 0.5236, 0.19], ["B", 0.1239, 0.6563, 0.7422], ["B", 0.3017, 0.4176, 0.9018], ["Ga", 0.2637, 0.5368, 0.0802], ["O", 0.4035, 0.8862, 0.8311], ["O", 0.7307, 0.1705, 0.2301], ["B", 0.4923, 0.825, 0.803], ["O", 0.5955, 0.9366, 0.4149], ["B", 0.802, 0.619, 0.8943], ["O", 0.4638, 0.0766, 0.5677], ["O", 0.0732, 0.8104, 0.582], ["B", 0.1277, 0.0647, 0.7255], ["Ga", 0.0948, 0.3857, 0.116], ["O", 0.7724, 0.5376, 0.3901], ["B", 0.1682, 0.0016, 0.4027], ["Ga", 0.2751, 0.1532, 0.2691], ["O", 0.2037, 0.6076, 0.6852], ["B", 0.4135, 0.6526, 0.1965], ["B", 0.8814, 0.1202, 0.097], ["B", 0.1786, 0.959, 0.8958], ["O", 0.5275, 0.2169, 0.9034], ["Ga", 0.1342, 0.4648, 0.5008], ["O", 0.7715, 0.8501, 0.4172], ["O", 0.5897, 0.3477, 0.6844], ["B", 0.8842, 0.7794, 0.9705], ["O", 0.4821, 0.7463, 0.7217], ["O", 0.5951, 0.0333, 0.8759], ["O", 0.111, 0.5474, 0.1108], ["O", 0.0538, 0.2856, 0.0094], ["O", 0.7819, 0.055, 0.0862], ["O", 0.8713, 0.5537, 0.6196], ["O", 0.4718, 0.3941, 0.8333], ["O", 0.3749, 0.217, 0.6861], ["Ga", 0.3367, 0.7191, 0.4288], ["O", 0.2846, 0.4869, 0.5131], ["B", 0.7607, 0.5295, 0.2897], ["Ga", 0.331, 0.5572, 0.6413], ["B", 0.0435, 0.6446, 0.1312], ["O", 0.9297, 0.3904, 0.1075], ["O", 0.9256, 0.2153, 0.3651], ["B", 0.4139, 0.8525, 0.1646], ["B", 0.5109, 0.1042, 0.8996], ["N", 0.0842, 0.7549, 0.1539], ["O", 0.9612, 0.0839, 0.1589], ["O", 0.4557, 0.4275, 0.3467], ["N", 0.358, 0.324, 0.9649], ["O", 0.7455, 0.0449, 0.3758], ["B", 0.4152, 0.1781, 0.5916], ["O", 0.0184, 0.62, 0.7227], ["Ga", 0.2436, 0.271, 0.7268], ["O", 0.1285, 0.45, 0.3546], ["N", 0.344, 0.1981, 0.1394], ["B", 0.6907, 0.1364, 0.3314], ["B", 0.7835, 0.9431, 0.0369], ["O", 0.6948, 0.9104, 0.9878], ["O", 0.3008, 0.6538, 0.165], ["B", 0.4474, 0.5215, 0.2898], ["O", 0.6016, 0.184, 0.3713], ["O", 0.1814, 0.0425, 0.8205], ["B", 0.0928, 0.24, 0.6008], ["O", 0.7006, 0.5037, 0.6932], ["O", 0.5867, 0.8325, 0.8563], ["B", 0.8731, 0.8305, 0.3683], ["O", 0.3245, 0.8698, 0.2406], ["O", 0.0874, 0.9007, 0.9181], ["O", 0.2664, 0.9479, 0.4161], ["B", 0.9811, 0.5893, 0.6274], ["B", 0.9513, 0.2949, 0.0425], ["O", 0.4543, 0.4851, 0.6647], ["O", 0.4103, 0.0657, 0.9224], ["B", 0.6227, 0.9264, 0.908], ["Ga", 0.9669, 0.8559, 0.1598], ["O", 0.5422, 0.8063, 0.5502], ["O", 0.9352, 0.7449, 0.4068], ["O", 0.5919, 0.0985, 0.1152], ["Ga", 0.0248, 0.1462, 0.2789], ["Ga", 0.0707, 0.732, 0.4564], ["O", 0.1432, 0.3439, 0.5935], ["B", 0.0829, 0.9232, 0.5771], ["B", 0.4718, 0.7484, 0.6139], ["B", 0.7075, 0.9432, 0.4047], ["N", 0.1983, 0.7135, 0.3822], ["O", 0.9351, 0.6343, 0.1281], ["O", 0.0992, 0.2933, 0.24], ["O", 0.4119, 0.2453, 0.496], ["Ga", 0.4495, 0.0827, 0.1551], ["O", 0.0906, 0.9797, 0.479], ["O", 0.4181, 0.6326, 0.3264], ["O", 0.8054, 0.6338, 0.7846], ["B", 0.322, 0.2933, 0.0731], ["B", 0.3522, 0.9412, 0.3409], ["O", 0.1384, 0.7371, 0.8187], ["B", 0.4547, 0.3047, 0.9032], ["B", 0.9629, 0.2639, 0.4549], ["O", 0.9536, 0.379, 0.474], ["N", 0.1339, 0.1776, 0.6894], ["O", 0.8749, 0.2134, 0.0342], ["Ga", 0.4866, 0.1118, 0.4229], ["O", 0.0386, 0.5834, 0.5322], ["Ga", 0.8516, 0.5213, 0.0805], ["O", 0.8081, 0.5166, 0.9422], ["O", 0.7314, 0.3637, 0.5565], ["N", 0.4012, 0.0531, 0.3101], ["O", 0.8976, 0.8954, 0.2812], ["O", 0.4644, 0.7491, 0.1618], ["O", 0.2538, 0.3957, 0.8054], ["O", 0.4589, 0.5395, 0.1802], ["O", 0.0791, 0.9791, 0.6742], ["B", 0.16, 0.3483, 0.3173], ["B", 0.6898, 0.1137, 0.1456], ["B", 0.6739, 0.4021, 0.6417], ["O", 0.2497, 0.3827, 0.1171], ["B", 0.0668, 0.7943, 0.8847], ["N", 0.152, 0.0746, 0.3124], ["O", 0.2529, 0.2947, 0.3535], ["O", 0.3898, 0.6881, 0.5672], ["O", 0.2691, 0.9387, 0.9536], ["O", 0.9756, 0.7425, 0.9174], ["N", 0.8788, 0.8777, 0.0404], ["O", 0.0201, 0.202, 0.5297], ["O", 0.7968, 0.715, 0.9569], ["B", 0.3654, 0.9637, 0.9051], ["B", 0.5235, 0.863, 0.4567], ["O", 0.2899, 0.5258, 0.9398], ["Ga", 0.8312, 0.4521, 0.5005], ["B", 0.7899, 0.5628, 0.7033], ["Ga", 0.2048, 0.7567, 0.2389], ["B", 0.5036, 0.4078, 0.729], ["Ga", 0.3564, 0.3729, 0.4373]]}, "run_times": ["r²SCAN and HSE06 on the channel's crystal in our DFT code (8 atoms): 46 s on 16 vCPUs (Intel Xeon).", "melt, quench and vibrations of the glass with PET-MAD, 6 runs (131 atoms): 2,959 to 3,102 s each on 4 vCPUs (AMD EPYC).", "r²SCAN relaxation of the glass in our DFT code, 6 runs (131 atoms): 230 to 887 s each on 16 vCPUs (AMD EPYC, Intel Xeon).", "levels of the glass in our DFT code, once with HSE06 and twice with dielectric-dependent PBE0, 6 runs (131 atoms): 366 to 806 s each on 16 vCPUs (AMD EPYC, Intel Xeon).", "melt and quench of the insulator on the channel with PET-MAD, 10 runs (267 atoms): 1,077 to 2,590 s each on 16 vCPUs (AMD EPYC).", "r²SCAN relaxation of the stack in our DFT code, 10 runs (267 atoms): 258 to 478 s each on 16 vCPUs (AMD EPYC, Intel Xeon)."]}